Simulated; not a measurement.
{"property": "segregation of a dopant, solute or vacancy to a planar fault", "host": "Cu", "host_structure": "fcc", "fault": "coherent twin boundary on (1 1 1)", "guest": "V on a site of Cu", "series": ["Guests on sites of Cu at the coherent twin boundary on (1 1 1) in fcc Cu"], "definition": "A segregation energy is that of the cell with the guest at a site, less that with it at the reference, 8.3 Å from the fault's middle. A negative one means that the fault binds the guest.", "method": "r²SCAN, with plane waves and PAW, in a fixed periodic cell of 192 sites, in which the faults lie 17 Å apart and the guest 8.8 Å from its images. The learned potential PET-MAD, which knows no charge, relaxed 15 starts, with the guest or its neighbours pushed off each site. r²SCAN relaxed every atom, from each ideal site, keeping each start's symmetry. The plane waves faded out smoothly about a cutoff of 450 eV, with Gaussian smearing of 0.2 eV, and energies are taken to zero width. It was relaxed on 4×4×1 k-points, and its energy is on 7×7×2. The DFT code's search for lower electronic states ran on each final structure, on the coarser mesh, and included magnetic ones. PBEsol and RPBE repeated the main sites as single points on r²SCAN's structures, at 360 and 360 eV. The structures were scaled by 0.997 for PBEsol and 1.027 for RPBE, which brings the pure host to that functional's own volume. There is no spin–orbit coupling, and no vibration or temperature. Neighbours are listed out to 3.08 Å, or to 1.22 times the nearest one's distance if that is more.", "known_errors": "No segregation energy has been checked directly. The changes that they imply in an intrinsic fault's energy missed their check against four measured alloys of Cu and Ag, with 5 to 10% of solute: all fell, as measured, but the median error was 75% (8 mJ/m²), and the three of Cu fell too far. Wider or longer cells, or denser k-meshes, moved the energies of ten substitutional solutes in nonmagnetic elemental metals by 0.005 eV (5%) on average, and at most by 0.02. Larger cells weren't tried in compounds. A search with three times the starts and no symmetry changed one of 13 cases drawn at random, none of them an interstitial, by over 0.01 eV. That was Ni in TiN, by 0.06, which can leave its site in several directions. A metal's expansion is an estimate, corrected by the finer mesh's stress and a guessed stiffness, and can differ by 0.05 Å from its relaxed structure's.", "segregation_energy_on_the_site_nearest_the_fault's_middle_eV": {"r2SCAN": 0.03, "PBEsol": 0.038, "RPBE": 0.025}, "agreement": "The methods agree on the sign. They span 0.013, or 42% of their mean size.", "lowest_site_near_the_fault": {"height_ang": -4.13, "segregation_energy_eV": {"r2SCAN": -0.004, "PBEsol": -0.006, "RPBE": -0.001}}, "sites": [{"height_ang": 0.0, "segregation_energy_eV": {"r2SCAN": 0.03, "PBEsol": 0.038, "RPBE": 0.025}, "r2SCAN": {"without_the_guest": {"stacking": "hexagonal", "neighbours_ang": "12 Cu at 2.530", "bader_charge_e": 0.0}, "neighbours_ang": "6 Cu at 2.559, 6 Cu at 2.572", "move_off_the_site_ang": 0.0, "bader_charge_e": 1.01, "moment_muB": 2.08, "segregation_on_the_coarser_mesh_eV": 0.04}}, {"height_ang": -2.07, "segregation_energy_eV": {"r2SCAN": 0.002, "PBEsol": 0.002, "RPBE": 0.003}, "r2SCAN": {"without_the_guest": {"stacking": "cubic", "neighbours_ang": "9 Cu at 2.528, 3 Cu at 2.532", "bader_charge_e": 0.0}, "neighbours_ang": "6 Cu at 2.557, 6 Cu at 2.566", "move_off_the_site_ang": 0.0, "bader_charge_e": 1.02, "moment_muB": 2.01, "segregation_on_the_coarser_mesh_eV": 0.005}}, {"height_ang": -4.13, "segregation_energy_eV": {"r2SCAN": -0.004, "PBEsol": -0.006, "RPBE": -0.001}, "r2SCAN": {"without_the_guest": {"stacking": "cubic", "neighbours_ang": "12 Cu at 2.528", "bader_charge_e": 0.0}, "neighbours_ang": "6 Cu at 2.557, 6 Cu at 2.564", "move_off_the_site_ang": 0.0, "bader_charge_e": 1.02, "moment_muB": 2.0, "segregation_on_the_coarser_mesh_eV": 0.003}}, {"height_ang": -6.2, "segregation_energy_eV": {"r2SCAN": -0.003}, "r2SCAN": {"without_the_guest": {"stacking": "cubic", "neighbours_ang": "12 Cu at 2.528", "bader_charge_e": 0.0}, "neighbours_ang": "6 Cu at 2.557, 6 Cu at 2.565", "move_off_the_site_ang": 0.0, "bader_charge_e": 1.01, "moment_muB": 2.0, "segregation_on_the_coarser_mesh_eV": 0.007}}, {"height_ang": -8.26, "role": "the reference", "stands_at_eV": 0.0, "r2SCAN": {"without_the_guest": {"stacking": "cubic", "neighbours_ang": "12 Cu at 2.528", "bader_charge_e": 0.0}, "neighbours_ang": "6 Cu at 2.557, 6 Cu at 2.564", "move_off_the_site_ang": 0.0, "bader_charge_e": 1.02, "moment_muB": 2.0}}], "change_in_the_fault's_energy_for_each_percent_of_those_sites_mJ_per_m2": {"about": "It's an estimate for dilute guests spread at random, with no segregation. One part sums the energies on the 5 atomic planes of Cu nearest the fault, and is uncertain by about 0.7, from the reference alone. The other is from the fault's own stress, as each per cent changes the lattice by +0.113%, taken as alike along all axes.", "r2SCAN": 1.0, "its_parts": {"from_the_sites": 0.8, "from_the_lattice": 0.2}}, "relaxation_volume_at_the_reference_from_the_cell's_pressure_r2SCAN_ang3": 3.9, "clean_fault_r2SCAN": {"energy_mJ_per_m2": 24.3, "expansion_along_the_normal_ang": 0.01, "volume_for_each_site_ang3": 11.43}, "perfect_crystal_r2SCAN": {"space_group": "Fm-3m (225)", "unstrained_cell_to_which_the_indices_refer": {"a_ang": 3.576, "b_ang": 3.576, "c_ang": 3.576, "alpha": 90.0, "beta": 90.0, "gamma": 90.0}, "bulk_modulus_at_fixed_shape_and_sites_GPa": 162}, "structures_r2SCAN": {"about": "The atoms are those nearest the guest, in Å from it, with z along the fault's normal.", "cell_ang": [[7.585, -4.379, 0.0], [0.0, 8.759, 0.0], [0.0, 0.0, 33.043]], "at_a_height_of_0.0_ang": ["V 0.000 0.000 0.000", "Cu 1.292 2.209 0.000", "Cu 2.559 0.014 0.000", "Cu -1.267 -2.223 0.000", "Cu 1.267 -2.223 0.000", "Cu -2.559 0.014 0.000", "Cu -1.292 2.209 0.000", "Cu -1.280 0.739 -2.105", "Cu -1.280 0.739 2.105", "Cu 0.000 -1.478 -2.105", "Cu 0.000 -1.478 2.105", "Cu 1.280 0.739 -2.105", "Cu 1.280 0.739 2.105", "Cu -2.514 -1.451 -2.066", "Cu -2.514 -1.451 2.066", "Cu 2.514 -1.451 -2.066", "Cu 2.514 -1.451 2.066", "Cu 0.000 2.903 -2.066", "Cu 0.000 2.903 2.066", "Cu -3.781 -2.183 0.000", "Cu 0.000 4.366 0.000", "Cu 3.781 -2.183 0.000", "Cu -2.541 2.923 -2.078", "Cu -2.541 2.923 2.078", "Cu 1.261 -3.662 -2.078", "Cu 1.261 -3.662 2.078", "Cu -1.264 -0.730 -4.153", "Cu -1.264 -0.730 4.153", "Cu 0.000 1.460 -4.153", "Cu 0.000 1.460 4.153"], "at_the_reference": ["V 0.000 0.000 0.000", "Cu 1.279 2.215 0.000", "Cu 2.557 0.000 0.000", "Cu -1.279 -2.215 0.000", "Cu 1.279 -2.215 0.000", "Cu -2.557 0.000 0.000", "Cu -1.279 2.215 0.000", "Cu 1.280 0.739 -2.096", "Cu -1.280 -0.739 2.096", "Cu 1.280 -0.739 2.096", "Cu 0.000 -1.478 -2.096", "Cu 0.000 1.478 2.096", "Cu -1.280 0.739 -2.096", "Cu 2.519 1.454 2.065", "Cu -2.519 -1.454 -2.065", "Cu 0.000 -2.909 2.065", "Cu 2.519 -1.454 -2.065", "Cu -2.519 1.454 2.065", "Cu 0.000 2.909 -2.065", "Cu 3.793 2.190 0.000", "Cu 0.000 4.379 0.000", "Cu 3.793 -2.190 0.000", "Cu 2.538 -2.923 2.072", "Cu 1.263 -3.660 -2.072", "Cu -1.263 3.660 2.072", "Cu -2.538 2.923 -2.072", "Cu 1.264 0.730 4.145", "Cu -1.264 -0.730 -4.145", "Cu 0.000 -1.459 4.145", "Cu 1.264 -0.730 -4.145"]}, "run_times": ["r²SCAN relaxation of the perfect crystal, in the DFT code (1 atoms): 12 s on 8 vCPUs (AMD EPYC).", "r²SCAN relaxation of a fault, with single points of it and of the perfect crystal, in the DFT code, in which at least one calculation stopped for want of memory (16 atoms): 551 s on 16 vCPUs (AMD EPYC).", "a search of a guest's sites and forms on the learned potential PET-MAD (192 atoms): 62 s on 16 vCPUs (AMD EPYC).", "r²SCAN runs of the wide cell without a guest, in the DFT code, 2 runs (192 atoms): 56 to 359 s each on 16 vCPUs (AMD EPYC).", "r²SCAN relaxation and single point of a guest at one site, in the DFT code, 3 runs (192 atoms): 865 to 952 s each on 32 vCPUs (AMD EPYC).", "r²SCAN relaxation and single point of a guest at one site, in the DFT code, 2 runs (192 atoms): 1,116 to 1,308 s each on 16 vCPUs (AMD EPYC).", "PBEsol search for the perfect crystal's volume, in the DFT code (1 atoms): 4 s on 8 vCPUs (AMD EPYC).", "PBEsol single points on r²SCAN's structures, in the DFT code, 4 runs (192 atoms): 676 to 1,586 s each on 16 vCPUs (AMD EPYC).", "RPBE search for the perfect crystal's volume, in the DFT code (1 atoms): 6 s on 8 vCPUs (AMD EPYC).", "RPBE single points on r²SCAN's structures, in the DFT code, 4 runs (192 atoms): 520 to 1,291 s each on 16 vCPUs (AMD EPYC)."]}